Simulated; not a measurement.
{"formula": "ZnIrTeO6", "space_group": "P-31c", "property": "effective masses", "method": {"name": "r²SCAN without spin–orbit coupling or phonons, as the bare bands' conductivity masses, averaged over each edge's carriers at 300 K", "program": "The DFT code and BoltzTraP2 26.3.1", "known_error": "We have no test on magnets or on bands as narrow as its electrons', whose masses depend strongly on the functional, and whose real carriers often hop as small polarons."}, "notes": ["A carrier's mass is the harmonic mean over directions.", "The distance to the next band is the least at one k-point, among the states within 0.1 eV of the edge.", "The masses are averaged over magnetic domains.", "Spin–orbit coupling on its heavy atoms can change the masses markedly.", "The moments are held in their order, which a real crystal may have lost at 300 K. Another order, even of nearly the same energy, can halve or double a heavy mass.", "Values are capped at 50 mₑ. A heavier mass is only rough, and the interpolation's noise can make it far too light.", "The remaining notes are on the crystal's structure and ground state.", "The magnetic orders were compared without spin–orbit coupling, which is strong on Ir, and can change which is lowest.", "r²SCAN can choose the wrong magnetic order, or give one to a crystal that really has none."], "caution": "Some of these results are doubtful; see the notes after them.", "structure": {"cell": {"a": 5.161, "c": 8.815}, "sites": [["Zn", "2b", 0, 0, 0], ["Ir", "2c", "1/3", "2/3", 0.25], ["Te", "2d", "2/3", "1/3", 0.25], ["O", "12i", 0.0055, 0.3515, 0.6323]], "relaxed_in": "r²SCAN", "starting_structure": "a calculated one from the Alexandria database"}, "values": {"electron_mass_mₑ": 4.2, "electron_masses_by_direction_mₑ": {"in the ab plane": 2.8, "along c": "over 50"}, "electron_density_of_states_mass_mₑ": 11, "effective_density_of_conduction_states_at_300_K_per_cm3": 8.9e+20, "distance_to_the_next_conduction_band_of_its_spin_eV": 0.0, "hole_mass_mₑ": 2.8, "hole_masses_by_direction_mₑ": {"in the ab plane": 1.9, "along c": "over 50"}, "hole_density_of_states_mass_mₑ": 8.0, "effective_density_of_valence_states_at_300_K_per_cm3": 5.6e+20, "distance_to_the_next_valence_band_of_its_spin_eV": 0.0}, "ground_state": {"method": "r²SCAN", "program": "dft", "energy_above_hull_meV_per_atom": 80, "magnetic_order": "antiferromagnetic", "kind_of_order_is_decided_in_this_method": false}, "notes_on_the_results": {"notes": ["Electrons: 2.83 mₑ in the ab plane and 970 along c, with a harmonic mean of 4.24. Their density-of-states mass, with all bands and valleys, is 10.8 mₑ. At the edge's own wavevector, the next band of its spin lies 0.17 eV higher. Among the states within 0.1 eV of the edge, that vertical distance falls to zero.", "Holes: 1.87 mₑ in the ab plane and 91 along c, with a harmonic mean of 2.78. Their density-of-states mass, with all bands and valleys, is 7.97 mₑ. Two bands of one spin meet at the edge.", "The gap of these bands, 0.21 eV, is well under HSE06's, 1.34, but HSE06 can overstate the gaps of such compounds, so either may be the nearer.", "The real crystal may be a metal, without these band edges.", "The magnetic cell is twice as large as the crystal's primitive cell. That folds the bands, so the next band can be the same one, brought from another wavevector.", "The remaining notes are on the crystal's structure and ground state.", "The magnetic order is undecided, since the lowest states are too close to rank with confidence.", "The gap depends on the order: in r²SCAN and on the same k-points, another state, with a net moment of 1.0 μB per formula unit, has a gap that is 0.10 eV narrower.", "A distortion to a lower symmetry strains the crystal by up to 0.5% and shifts atoms by up to 0.04 Å, which is averaged out in the structure that is given.", "The ground state's band edges weren't searched for again with spin–orbit coupling, so its gap with that may be too wide.", "Without a U, the gap in r²SCAN of a compound with moments on an open d shell can be several times too narrow."]}, "run_times": {"this_property": ["r²SCAN single point with band energies, 7 runs (36 atoms, 90 k-points, spin-polarised): from 61 s (bands at 2 k-points) to 5.3 min (bands at 271 k-points) on 16 vCPUs (AMD EPYC), summing to 25 min.", "BoltzTraP2, band interpolation and Boltzmann transport (36 atoms, 16 bands, 781 irreducible k-points): 28 s on 4 vCPUs (Intel Xeon).", "Together these used 6.6 vCPU-hours."]}}